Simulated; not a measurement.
{"formula": "Pb5O4(SO4)", "space_group": "P2_1/c", "property": "elastic stiffness", "method": {"name": "r²SCAN, from the stresses under strains of about 1% with the atoms relaxed, at 0 K", "program": "dft", "known_error": "In our tests of r²SCAN on semiconductors and insulators without moments, the bulk modulus was typically 6% from the measured one (167 crystals), and the shear modulus 4%, mostly too high (57)."}, "notes": ["The constants are the independent ones, in Voigt's notation, with x along a and y in the plane of a and b.", "The first three moduli are a polycrystal's, as Hill's means of Reuss's and Voigt's bounds, and they give the sound speeds and the Debye temperature. The hydrostatic bulk modulus is a single crystal's, in the limit of zero pressure. The minimum conductivity is Cahill's estimate of what vibrations alone would carry in the same solid fully disordered, at high temperature, and isn't the crystal's.", "An elastically stable crystal can still have unstable vibrations.", "The values leave out spin–orbit coupling.", "The remaining notes are on the crystal's structure and ground state.", "The gap in r²SCAN is typically 20 to 30% too narrow, by our tests.", "With spin–orbit coupling a gap in r²SCAN is usually too narrow, so it needn't be nearer the real one than the gap without."], "caution": "The crystal's structure or ground state is in some doubt; see the notes after the results.", "values": {"bulk_modulus_GPa": 28.8, "shear_modulus_GPa": 15.8, "young_modulus_GPa": 40.1, "poisson_ratio": 0.27, "elastically_stable": true, "elastic_constants_GPa": {"C11": 79.8, "C12": 12.1, "C13": 25.2, "C22": 40.9, "C23": 16.2, "C33": 45.9, "C44": 16.5, "C55": 17.0, "C66": 12.0, "C15": 5.1, "C25": 1.5, "C35": 3.8, "C46": 2.7}, "density_g_per_cm3": 7.79, "hydrostatic_bulk_modulus_GPa": 27.2, "bulk_modulus_bounds_GPa": [27.2, 30.4], "shear_modulus_bounds_GPa": [15.0, 16.6], "universal_anisotropy_index": 0.65, "bulk_over_shear_modulus": 1.82, "young_moduli_along_x_y_z_GPa": [65.1, 35.0, 33.8], "linear_compressibilities_along_x_y_z_per_TPa": [6.26, 17.8, 12.6], "longitudinal_sound_speed_km_per_s": 2.53, "transverse_sound_speed_km_per_s": 1.43, "mean_sound_speed_km_per_s": 1.59, "debye_temperature_K": 179, "minimum_lattice_thermal_conductivity_W_per_m_K": 0.43}, "measured": ["Measured: density 8.15 g/cm³.", "Measured: density 8.1 g/cm³ (monoclinic, experimental).", "Measured: density 8.1047 g/cm³ (monoclinic, single crystal)."], "structure": {"cell": {"a": 7.324, "b": 11.988, "c": 11.62, "beta": 91.23}, "sites": [["Pb", "4e", 0.1039, 0.2382, 0.3824], ["Pb", "4e", 0.1226, 0.5901, 0.8925], ["Pb", "4e", 0.1363, 0.5856, 0.3804], ["Pb", "4e", 0.3764, 0.7484, 0.6184], ["Pb", "4e", 0.3772, 0.0618, 0.6156], ["S", "4e", 0.3579, 0.0988, 0.1527], ["O", "4e", 0.1331, 0.7325, 0.4929], ["O", "4e", 0.1319, 0.0841, 0.4902], ["O", "4e", 0.1422, 0.668, 0.2107], ["O", "4e", 0.2025, 0.1757, 0.1259], ["O", "4e", 0.3244, -0.0104, 0.0993], ["O", "4e", 0.3741, 0.0863, 0.2808], ["O", "4e", 0.3904, 0.5946, 0.005], ["O", "4e", 0.4709, 0.6514, 0.3887]], "relaxed_in": "r²SCAN", "starting_structure": "a measured one from the Crystallography Open Database"}, "ground_state": {"method": "r²SCAN", "program": "dft", "energy_above_hull_meV_per_atom": 0, "magnetic_order": "none"}, "notes_on_the_results": {"notes": ["The remaining notes are on the crystal's structure and ground state.", "The ground state's band edges weren't searched for again with spin–orbit coupling, so its gap with that may be too wide."]}, "run_times": {"this_property": ["r²SCAN relaxation in a fixed cell for the elastic constants, 9 runs (56 atoms, 24 k-points): from 35 s (2 steps) to 3.5 min (8 steps) on 16 vCPUs (Intel Xeon), summing to 21 min."]}}